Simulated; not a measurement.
{"formula": "AgBiOS", "space_group": "P4/nmm", "property": "large polarons", "method": {"name": "r²SCAN, by Fröhlich's model and Feynman's solution of it, from the band masses, the Born charges and the vibrations at Γ", "program": "dft", "known_error": "In our tests on six simple semiconductors and halides, the electrons' coupling lay within 20% of the value that follows from measurements in five (listed by Devreese, arXiv:cond-mat/0004497) and was half of it in CuCl (whose measured phonon we took from memory), and holes, edges of d or f bands and compounds of Pb, Bi or Po weren't tested."}, "notes": ["Spin–orbit coupling is left out. Where an edge is made of the levels of Bi, other than s levels, it can change that carrier's mass severalfold, and the other values change with the mass.", "Masses are in electron masses, at the polar phonons' energy from each band edge, and α is the Fröhlich coupling. The model leaves out short-range forces, which can trap a carrier whatever its α.", "Here k is in the reciprocal vectors of the cell that is given.", "The remaining notes are on the crystal's structure and ground state.", "r²SCAN puts Cu's and Ag's filled d levels too high, so such a compound's gap is typically 0.6 to 1.1 eV too narrow, and can close.", "With spin–orbit coupling a gap in r²SCAN is usually too narrow, so it needn't be nearer the real one than the gap without."], "caution": "Some of these results are doubtful; see the notes after them.", "structure": {"origin_choice": 2, "cell": {"a": 3.941, "c": 9.201}, "sites": [["Ag", "2a", 0.75, 0.25, 0], ["Bi", "2c", 0.25, 0.25, 0.3648], ["O", "2b", 0.75, 0.25, 0.5], ["S", "2c", 0.25, 0.25, 0.8015]], "relaxed_in": "r²SCAN", "starting_structure": "a calculated one, made by putting other elements into a structure from the Materials Project or the Crystallography Open Database and relaxing it with the learned potential PET-OMat"}, "values": {"electron_frohlich_coupling": null, "electron_polaron_binding_meV": null, "electron_polaron_mass_m_e": null, "hole_frohlich_coupling": null, "hole_polaron_binding_meV": null, "hole_polaron_mass_m_e": null, "mean_longitudinal_polar_phonon_meV": null}, "ground_state": {"method": "r²SCAN", "program": "dft", "energy_above_hull_meV_per_atom": 11, "magnetic_order": "none"}, "notes_on_the_results": {"notes": ["A vibration at Γ is imaginary, at 32i cm⁻¹, so the crystal would distort. That vibration's kinetic energy is 80% S.", "ε∞ is 9.61. What follows is for the undistorted crystal, and leaves out any vibration that stays imaginary with the long wave's own field. By the others, 1/ε∞ − 1/ε₀, as a mean over directions, is 0.110. The longitudinal polar modes that screen most lie between 12 and 58 meV. One mean stands for them only roughly. Of all this, only ε∞ counts as a value.", "Electrons, at Z: the conductivity mass is 0.27, and α uses ⟨√m⟩² = 0.27. Summed over the polar modes, α is 1.40, and with a mean phonon of 27 meV the length √(ħ/2mω) is 23.0 Å. The polaron is bound by 38.1 meV, and its mass is 0.34. None of these numbers for the electrons counts as a value, since the crystal would distort.", "Holes, at a point near k = (0.19, 0.19, 0): the conductivity mass is 0.55, and α uses ⟨√m⟩² = 0.68. Summed over the polar modes, α is 2.22, and with a mean phonon of 27 meV the length √(ħ/2mω) is 14.4 Å. The polaron is bound by 61.4 meV, and its mass is 0.93. With the band's anisotropy, the coupling is taken to add to the polaron's mass as α = 2.66 would in a round band. By direction and band, the masses run from about 0.25 to 1.9 or more, so one mass stands for them only roughly. None of these numbers for the holes counts as a value, since the crystal would distort.", "With so narrow a calculated gap, ε∞ and a light band's mass can be far off, and the polarons' values with them.", "The remaining notes are on the crystal's structure and ground state.", "The crystal lies 11 meV per atom above another structure of this formula, one from our own calculations in space group Pcca."]}, "run_times": {"this_property": ["r²SCAN DFPT Γ-point phonons, permittivity and Born charges with their ground state (8 atoms, 192 k-points, further k-points of its own for the field's response): 35 s on 16 vCPUs (AMD EPYC).", "r²SCAN DFPT Γ-point phonons with their ground state (8 atoms, 600 k-points): 87 s on 16 vCPUs (Intel Xeon).", "r²SCAN single point with band energies, 2 runs (8 atoms, 192 k-points): 12 s (bands at 49 k-points) and 13 s (bands at 91 k-points) on 4 vCPUs (AMD EPYC).", "Together these used 34 vCPU-minutes."]}}